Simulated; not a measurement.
{"formula": "CaPbF6", "space_group": "Fm-3m", "property": "dielectric response", "method": {"name": "r²SCAN perturbation theory, at 0 K", "program": "dft", "known_error": "In our tests of r²SCAN on salts of Pb or Bi, without spin–orbit coupling, no electronic permittivity under 10 was compared with a measurement."}, "notes": ["The indices and the reflectance, at normal incidence, hold well below the gap and above the vibrations, and the polarisability is by Clausius and Mossotti's relation.", "Tensors have x along a and y in the plane of a and b, and a Born tensor is that of the atom at its site's listed position, with a row for each direction of the field.", "The listed frequencies are harmonic, at Γ and transverse, with each degenerate set given once, and a negative one is imaginary. Stability away from Γ wasn't calculated.", "The remaining notes are on the crystal's structure and ground state.", "The gap of a halide in r²SCAN is typically 25 to 35% too narrow, by our tests."], "caution": "Some of these results are doubtful; see the notes after them.", "structure": {"cell": {"a": 8.622}, "sites": [["Ca", "4a", 0, 0, 0], ["Pb", "4b", 0.5, 0.5, 0.5], ["F", "24e", 0.2603, 0, 0]], "relaxed_in": "r²SCAN", "starting_structure": "a calculated one from the Materials Project"}, "values": {"static_permittivity": null, "electronic_permittivity": 1.97, "ionic_permittivity": null, "refractive_index": 1.4, "principal_refractive_indices": [1.404, 1.404, 1.404], "birefringence": 0.0, "reflectance_below_the_gap": 0.028, "electronic_polarisability_Å3_per_formula_unit": 9.37, "static_permittivity_tensor": null, "electronic_permittivity_tensor": [[1.97, 0, 0], [0, 1.97, 0], [0, 0, 1.97]], "born_charges_e": [{"site": "Ca", "mean": 2.66}, {"site": "Pb", "mean": 3.63}, {"site": "F", "mean": -1.05, "tensor": [[-1.89, 0, 0], [0, -0.63, 0], [0, 0, -0.63]]}], "infrared_active_frequencies_cm-1": [153, 251, 508], "permittivity_that_each_adds": null, "other_optical_frequencies_cm-1": [-30, 107, 192, 442, 580], "highest_polar_longitudinal_frequency_cm-1": 584}, "ground_state": {"method": "r²SCAN", "program": "dft", "energy_above_hull_meV_per_atom": 8, "magnetic_order": "none"}, "notes_on_the_results": {"notes": ["The static permittivity is too unsure to count as a result. A vibration at Γ is imaginary, at 30i cm⁻¹, so in r²SCAN the crystal would distort, unless zero-point motion or heat holds it. The ions' response holds only at a minimum. Moving the atoms along the vibration at 30i cm⁻¹ would lower the space group to I4/m, R-3 or C2/m, or further, depending on how its components are combined. As calculated, the static permittivity would be 5.12.", "The lowest optical vibration's kinetic energy is 100% F, and the highest one's 100% F.", "The structure's symmetry forbids piezoelectricity."]}, "run_times": {"this_property": ["r²SCAN DFPT Γ-point phonons, permittivity and Born charges with their ground state (8 atoms, 4×4×4 k-mesh, further k-points of its own for the field's response): 27 s on 4 vCPUs (AMD EPYC)."]}}